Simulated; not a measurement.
{"formula": "Sm4N2S3", "space_group": "C2/m", "property": "electronic permittivity and Born charges", "method": {"name": "HSE06 perturbation theory, with the ions held, on the structure from r²SCAN", "program": "our DFT code", "known_error": "In our tests of HSE06 on 19 crystals without moments, the electronic permittivity was typically 2% from the measured one, and at worst 35% too low, but no tested crystal had 4f in the core."}, "notes": ["The indices and the reflectance, at normal incidence, hold well below the gap and above the vibrations, and the polarisability is by Clausius and Mossotti's relation. A single permittivity is a mean over directions, and the single index and the reflectance follow from the mean electronic permittivity. The principal indices are listed lowest first, and the birefringence is their spread.", "Tensors have x along a and y in the plane of a and b, and a Born tensor is that of the atom at its site's listed position, with a row for each direction of the field. An element's sites are numbered in the structure's order.", "The structure's stability wasn't tested in HSE06.", "The remaining notes are on the crystal's structure and ground state.", "Sm is calculated as trivalent, with its 4f electrons held in the core, so their moment and levels are left out. Its PAW file is pslibrary's, regenerated with an added f projector that was set by agreement with VASP.", "Sm's empty 4f level may really lie below the conduction band, and narrow the gap.", "The gap in r²SCAN is typically 20 to 30% too narrow, by our tests."], "caution": "Some of these results are doubtful; see the notes after them.", "structure": {"cell": {"a": 13.246, "b": 3.927, "c": 10.137, "beta": 128.82}, "sites": [["Sm", "4i", 0.2439, 0, 0.3529], ["Sm", "4i", 0.4367, 0, 0.1441], ["N", "4i", 0.3543, 0, 0.6397], ["S", "2a", 0, 0, 0], ["S", "4i", 0.1698, 0, 0.781]], "relaxed_in": "r²SCAN", "starting_structure": "a measured one from the Crystallography Open Database"}, "values": {"electronic_permittivity": 5.76, "refractive_index": 2.4, "principal_refractive_indices": [2.368, 2.39, 2.443], "birefringence": 0.075, "reflectance_below_the_gap": 0.17, "electronic_polarisability_Å3_per_formula_unit": 30.1, "electronic_permittivity_tensor": [[5.7, 0, 0.03], [0, 5.97, 0], [0.03, 0, 5.62]], "born_charges_e": [{"site": "Sm1", "mean": 3.72, "tensor": [[2.71, 0, -0.48], [0, 4.24, 0], [-0.37, 0, 4.21]]}, {"site": "Sm2", "mean": 3.75, "tensor": [[4.41, 0, 0.69], [0, 3.61, 0], [0.63, 0, 3.23]]}, {"site": "N", "mean": -3.65, "tensor": [[-2.97, 0, -0.84], [0, -3.57, 0], [-0.76, 0, -4.42]]}, {"site": "S1", "mean": -2.55, "tensor": [[-2.46, 0, 0.65], [0, -2.64, 0], [0.43, 0, -2.56]]}, {"site": "S2", "mean": -2.54, "tensor": [[-2.92, 0, 0.31], [0, -2.96, 0], [0.28, 0, -1.74]]}]}, "ground_state": {"method": "r²SCAN", "program": "our DFT code", "energy_above_hull_meV_per_atom": 0, "magnetic_order_without_4f_moments": "none"}, "notes_on_the_results": {"notes": ["The field's k-mesh was a little too coarse. So HSE06's response is corrected by two thirds of the change that r²SCAN shows from that mesh to a converged one, since HSE06's electronic permittivity changed by about that share in our tests. Uncorrected, the mean electronic permittivity is 5.61.", "The remaining notes are on the crystal's structure and ground state.", "Learned potentials relaxed some other structures of this formula and put them higher, and DFT didn't calculate them, so one may still be lower."]}, "run_times": {"this_property": ["Our DFT code, HSE06 single point (9 atoms, 24 k-points): 36 s on 16 vCPUs (AMD EPYC).", "Our DFT code, HSE06 DFPT permittivity and Born charges with their ground state (9 atoms, 24 k-points): 6.2 min on 16 vCPUs (AMD EPYC).", "Our DFT code, r²SCAN DFPT permittivity and Born charges with their ground state (9 atoms, 24 k-points): 89 s on 4 vCPUs (AMD EPYC).", "Our DFT code, r²SCAN DFPT permittivity and Born charges with their ground state (9 atoms, 81 k-points, 160-point k-mesh for the field's response in a reduced basis, 336-point k-mesh for the sum of the electric susceptibility): 2.0 min on 16 vCPUs (AMD EPYC).", "Together these used 2.4 vCPU-hours."]}}